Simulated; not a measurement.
{"formula": "AgMnO3", "space_group": "Cmmm", "property": "orbital make-up of the electronic states", "method": {"name": "r²SCAN+U (U = 1.7 eV on Mn), with Löwdin's projections of the states", "program": "our DFT code", "known_error": "In our tests on eleven compounds of Cr to Ni, VASP's U, which acts on other orbitals than our DFT code's, gave the d states 1 to 9 points more of the valence edge, in one made the lowest empty state another band's, and moved the d states' centre up by up to 0.4 eV and the anion's p down by up to 0.6 in the five where those were compared, while another choice of orbitals often changes a share by 10 to 60% of itself."}, "notes": ["Our DFT code projects the states on free atoms' orbitals, made orthogonal by Löwdin's method, and our own script averages over energy, so counts and shares are approximate.", "A shell's centre is the mean energy of the middle 80% of its filled states, over all its element's atoms, and its marks are the means around their 10% and 90% points. Its count includes its share of the bonds, so a formally empty shell has one too.", "What a shell has below the lowest energy that is counted, as in the 2s bands of N, O and F, is left out, so its count can be short.", "Energies are from the Fermi level, and states are counted down to −12 eV. A shell may have gaps between its marks, so its centre is a mean and needn't be a level. Weight in a distant band can pull a mark far out, and the centre too.", "The U lowers the filled states of the shell that it acts on and raises the empty ones, so these figures depend on its size.", "Densities of states are of both spins, and are converged to about 5%, except beside narrow peaks and in dips. Those at the Fermi level are averaged over about 0.1 eV, so beside a steep edge they take in its tail.", "The rest of the states lies in shells that aren't named, such as most elements' outer s, or in no orbital, as between the atoms. Most metals' empty p shells aren't projected on, so their neighbours' counts and shares take in part of that weight.", "The remaining notes are on the crystal's structure and ground state.", "r²SCAN+U can choose the wrong magnetic order, or give one to a crystal that really has none."], "caution": "The crystal's structure or ground state is in some doubt; see the notes after the results.", "values": {"filled_shells": {"Ag 4d": {"electrons_per_atom": 9.4, "centre_eV": -3.53, "lower_mark_eV": -6.1, "upper_mark_eV": -1.2}, "Mn 3d": {"electrons_per_atom": 4.8, "centre_eV": -4.65, "lower_mark_eV": -6.7, "upper_mark_eV": -2.0}, "O 2p": {"electrons_per_atom": 4.9, "centre_eV": -3.82, "lower_mark_eV": -6.5, "upper_mark_eV": -1.1}}, "states_at_the_fermi_level_per_eV_per_atom": 0.28, "mean_states_per_eV_per_atom_in_ranges_from_the_fermi_level": {"−1.5 to 0 eV": 0.49, "−0.3 to 0 eV": 0.3, "0 to 0.3 eV": 0.23, "0 to 1.5 eV": 0.19}, "shares_at_the_fermi_level_percent": {"O 2p": 51, "Ag 4d": 32, "Mn 3d": 12, "the rest": 5}, "states_at_the_fermi_level_per_eV_per_atom_of_its_element": {"Ag 4d": 0.46, "Mn 3d": 0.17, "O 2p": 0.24}}, "structure": {"cell": {"a": 7.229, "b": 10.354, "c": 2.902}, "sites": [["Ag", "2a", 0, 0, 0], ["Ag", "2b", 0.5, 0, 0], ["Mn", "4f", 0.25, 0.25, 0.5], ["O", "4j", 0, 0.1798, 0.5], ["O", "8p", 0.2047, 0.3637, 0]], "relaxed_in": "r²SCAN+U (U = 1.7 eV on Mn)", "starting_structure": "a calculated one from the Alexandria database"}, "ground_state": {"method": "r²SCAN+U", "program": "our DFT code", "energy_above_hull_meV_per_atom": 44, "magnetic_order": "ferrimagnetic"}, "notes_on_the_results": {"notes": ["Within 1.5 eV of the Fermi level the density of states, per eV and atom and averaged over about 0.1 eV, is highest (0.71) at −1.00 eV. Within 1.5 eV of the Fermi level it is lowest (0.12) at +1.00 eV.", "The remaining notes are on the crystal's structure and ground state.", "The electrons with a U may settle in several states, and this is the lowest that a search found in this cell.", "The crystal comes out as a metal with its U, which suits insulators: a U favours moments, and an order of charges or orbitals that would open a gap can be missed."]}, "run_times": {"this_property": ["Our DFT code, r²SCAN+U single point with density of states (10 atoms, 432 k-points, 2,783-point k-mesh for the density of states, spin-polarised): 76 s on 16 vCPUs (Intel Xeon)."]}}